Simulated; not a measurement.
{"material": "amorphous Si₉₃B₇ oxynitride with 23% N", "family": "silicate glasses and oxynitrides", "design": {"base": "Si", "second": "B", "second_percent": 7, "third": null, "third_percent": 0, "fourth": null, "fourth_percent": 0, "nitrogen": 23}, "nominal_atomic_percent": {"B": 2.53, "N": 14.67, "O": 49.12, "Si": 33.67}, "method": "The learned potential PET-MAD-S 1.6 cooled 6 melts of about 99 atoms (starting temperature 3900 to 4400 K) at 110 to 120 K/ps, with its pressure corrected to DFT's, to 45% of their starting temperature, and then to 300 K in a few ps. r²SCAN+rVV10 then relaxed each glass's atoms and volume at 0 K. Springs kept the hot anions from pairing. So fast a quench leaves more disorder than a real glass has, and the composition may really crystallise or unmix. VASP then calculated the cells in r²SCAN+rVV10 at one k-point, without spin. A cell counts as relaxed if no force is over 0.15 eV/Å. A learned potential proposes how the ions follow a strain or a field, and directions in which it slides are pinned. That can leave one cell's modulus a fifth too high. The moduli are Voigt's averages, an upper bound. Neighbours are counted within 1.32 times the cation's usual distance to its three nearest anions, and their means are over the cations. The mean bond length averages each kind of bond's median. The formation energy is from the elements' crystals and molecules, whose runs had their own cutoff and k-meshes, with no correction. The electrons' responses are plain r²SCAN's. The spectrum is of independent electrons on a finer mesh, with the empty bands raised by HSE06's shift. Tauc's line is fitted where α is 30,000 to 200,000 per cm, and no gap is given where it ends well below the cells' lowest transitions. The index is at 633 nm, from ε∞ in a finite field, with that spectrum's dispersion.", "check_against_measurements": {"summary": "Against measurements on dense films and bulk glasses of oxides and oxynitrides, this method's mean error, and its root-mean-square error in a change, were: density 1% low and 5% (45 cases); Young's modulus 18% low and 21% (29 cases); index 1% high and 3% (34 cases); dielectric constant κ 3% low and 37% (76 cases); Tauc gap 13% low and 23% (31 cases, and 1 with no value). Over amorphous materials of all sorts, they were 1% high and 2% for 50 bond lengths, and 1% high and 13% for 53 coordination numbers. No formation energy or thermal conductivity was compared.", "properties": {"density": {"bar": "met", "least_change_taken_as_resolved": "12%"}, "Young's modulus": {"bar": "missed, with an error in a change of 21% (23% among films), against a bar of 11% and 64% for predicting no change", "least_change_taken_as_resolved": "26%"}, "refractive index": {"bar": "missed, with an error in a change of 4.1% among films, against a bar of 3.5% and 19% for predicting no change", "least_change_taken_as_resolved": "7%"}, "dielectric constant κ": {"bar": "missed, with an error in a change of 37% (45% among films), against a bar of 15% and 90% for predicting no change", "least_change_taken_as_resolved": "45%"}, "Tauc gap": {"bar": "missed, with an error in a change of 23%, against a bar of 9% and 39% for predicting no change", "least_change_taken_as_resolved": "26%"}, "mean bond length": {"bar": "missed, with an error in a change of 2.7% among films, against a bar of 2% and 22% for predicting no change", "least_change_taken_as_resolved": "4%"}, "mean coordination number": {"bar": "missed, with an error in a change of 13% (15% among films), against a bar of 10% and 69% for predicting no change", "least_change_taken_as_resolved": "17%"}}}, "caution": "Some of these results are doubtful; see the notes after them.", "density_g_per_cm3": {"mean": 2.372, "standard_error": 0.037, "cells": 6}, "youngs_modulus_gpa": {"mean": 91.068, "standard_error": 5.136, "cells": 6}, "refractive_index": {"mean": 1.587, "standard_error": 0.011, "cells": 4}, "static_dielectric_constant": {"mean": 4.657, "standard_error": 0.1, "cells": 4}, "tauc_gap_ev": {"mean": 5.563, "standard_error": 0.235, "cells": 4}, "mean_coordination": {"mean": 3.888, "standard_error": 0.018, "cells": 6}, "mean_bond_length_angstrom": {"mean": 1.643, "standard_error": 0.002, "cells": 6}, "formation_energy_ev_per_atom": {"mean": -2.411, "standard_error": 0.012, "cells": 6}, "reuss_lower_bound_on_youngs_modulus_gpa": 83.641, "neighbours": {"B": {"N": {"number": 1.067, "median_distance_angstrom": 1.446}, "O": {"number": 1.667, "median_distance_angstrom": 1.375}}, "N": {"B": {"number": 0.184, "median_distance_angstrom": 1.446}, "Si": {"number": 2.678, "median_distance_angstrom": 1.732}}, "O": {"B": {"number": 0.086, "median_distance_angstrom": 1.375}, "Si": {"number": 1.925, "median_distance_angstrom": 1.624}}, "Si": {"N": {"number": 1.165, "median_distance_angstrom": 1.732}, "O": {"number": 2.81, "median_distance_angstrom": 1.624}}}, "spectrum": {"note": "Near and below the gap it includes the defect states that so fast a quench leaves.", "photon_energy_ev": [4.6, 5.1, 5.6, 6.1, 6.6, 7.1, 7.6, 8.1, 8.6], "epsilon_2": [0.006, 0.094, 0.048, 0.091, 0.169, 0.264, 0.414, 0.615, 0.972]}, "notes_on_the_results": {"known_limit": "Over the 6 cells of amorphous Si₉₃B₇ oxynitride with 23% N, 4 of the 15 B atoms have only two neighbours. The learned potential's fast quench often leaves such atoms, so boron's coordination here, and the properties that depend on it, needn't be a real glass's.", "remarks": ["HSE06's highest filled and lowest empty levels at Γ, which may be a defect's, lie 4.26, 4.84, 5.38, 3.79 eV apart in the cells. It puts the six levels on each side of the gap 0.99 eV further apart, on average, than r²SCAN does.", "Tauc's line is fitted to the cells' mean r²SCAN spectrum of independent electrons, raised by that much, where α is 30,000 to 200,000 cm⁻¹. α first reaches 10,000 cm⁻¹ at 5.05 eV and 100,000 cm⁻¹ at 7.80 eV.", "The cells' own indices are 1.578, 1.611, 1.598, 1.560, and those cells' mean density is 2.391 g/cm³."]}, "run_times": ["melt and quench on the learned potential PET-MAD-S 1.6 (with VASP's single points, to correct its pressure), 6 runs (97 to 102 atoms): 3,962 to 10,082 s each on 4 vCPUs (AMD EPYC, Intel Xeon).", "r²SCAN+rVV10 relaxation in VASP, 6 runs (97 to 102 atoms): 187 to 531 s each on 16 vCPUs (AMD EPYC, Intel Xeon).", "r²SCAN response to a field in VASP, 4 runs (97 to 102 atoms): 706 to 1,552 s each on 16 vCPUs (AMD EPYC, Intel Xeon).", "r²SCAN+rVV10 force constants in VASP, 4 runs (97 to 102 atoms): 373 to 875 s each on 16 vCPUs (AMD EPYC, Intel Xeon).", "r²SCAN+rVV10 elastic constants in VASP, 6 runs (97 to 102 atoms): 629 to 1,035 s each on 16 vCPUs (AMD EPYC, Intel Xeon).", "HSE06 levels in VASP, 4 runs (97 to 102 atoms): 156 to 206 s each on 16 vCPUs (AMD EPYC, Intel Xeon).", "r²SCAN optical spectrum in VASP, 4 runs (97 to 102 atoms): 303 to 584 s each on 16 vCPUs (AMD EPYC, Intel Xeon).", "r²SCAN response to a field in VASP (again, by damped steps, as the Born charges had missed their sum rule) (97 atoms): 2,563 s on 16 vCPUs (Intel Xeon)."]}